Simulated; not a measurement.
{"formula": "RhPdCu6", "space_group": "P4/mmm", "property": "Bader charges", "method": {"name": "r²SCAN, with Bader's analysis of the density", "program": "our DFT code", "known_error": "In our tests on over 100 crystals, our DFT code's and VASP's mean charges of an element differed by 0.01 e in the median, and by about 0.3 e at most, in perchlorates, where our DFT code's match a calculation with all the electrons."}, "notes": ["A Bader charge is not an oxidation state: in a salt it's usually smaller, and in an alloy it also counts how the atoms share the space.", "Our own script averages the atoms' charges, and gives any maximum of the density on a bond between two like atoms of a non-metal or metalloid to those atoms.", "Electrons between the atoms, as in an electride, count as an atom's unless the density has a maximum there."], "values": {"mean_charges_e": {"Rh": -0.39, "Pd": -0.4, "Cu": 0.13}, "mean_basin_volumes_Å3": {"Rh": 15.6, "Pd": 15.5, "Cu": 11.2}}, "structure": {"cell": {"a": 3.653, "c": 7.353}, "sites": [["Rh", "1a", 0, 0, 0], ["Pd", "1b", 0, 0, 0.5], ["Cu", "1c", 0.5, 0.5, 0], ["Cu", "1d", 0.5, 0.5, 0.5], ["Cu", "4i", 0, 0.5, 0.2481]], "relaxed_in": "r²SCAN", "starting_structure": "a calculated one from the Alexandria database"}, "ground_state": {"method": "r²SCAN", "program": "our DFT code", "energy_above_hull_meV_per_atom": 26, "magnetic_order": "none"}, "run_times": {"this_property": ["Our DFT code, r²SCAN single point with Bader charges (8 atoms, 968 k-points): 29 s on 4 vCPUs (AMD EPYC)."]}}